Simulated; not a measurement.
{"formula": "TiCuSn", "space_group": "P6_3mc", "property": "pair of antisites", "of": {"defect": "Cu and Ti on each other's sites", "charge": 0}, "method": {"name": "r²SCAN supercell, relaxed in a fixed cell", "program": "dft", "known_error": "It wasn't checked against measurement; in our tests larger cells changed it by up to 0.52 eV, and may change it by more where the two atoms aren't neighbours or leave their sites."}, "notes": ["Two nearby atoms of unlike elements, from among Cu, Sn and Ti, were exchanged in an antiferromagnetic supercell of 48 atoms that repeats every 9.7 Å, and all atoms were relaxed in the fixed cell.", "The values leave out spin–orbit coupling."], "caution": "Some of these results are doubtful; see the notes after them.", "values": {"energy_to_exchange_two_nearby_atoms_eV": 1.24}, "structure": {"cell": {"a": 4.367, "c": 6.098}, "sites": [["Ti", "2a", 0, 0, 0], ["Cu", "2b", "1/3", "2/3", 0.2008], ["Sn", "2b", "1/3", "2/3", 0.7568]], "relaxed_in": "r²SCAN", "starting_structure": "a calculated one from the Materials Project"}, "ground_state": {"method": "r²SCAN", "program": "dft", "energy_above_hull_meV_per_atom": 8, "magnetic_order": "antiferromagnetic", "kind_of_order_is_decided_in_this_method": false}, "notes_on_the_results": {"notes": ["Those differ slightly, which adds to the error of any difference between the runs, and can by itself fail a check.", "The cheapest pair is Cu–Ti (3.11 Å), whose exchange takes 1.24 eV.", "The mean distance to the atoms that were nearest to each site goes from 2.68 to 2.79 Å with Ti on Cu's site (3 Ti and 4 Sn, which end at 2.65 to 2.93 Å) and from 2.97 to 2.95 Å with Cu on Ti's site (3 Ti, 5 Cu and 6 Sn, which end at 2.74 to 3.27 Å). Those atoms are each site's nearest before the swap, and needn't be so afterwards. The only distance that shortens by 0.4 Å or more, to under 3.6 Å, is Sn–Ti, from 3.39 to 2.98 Å.", "The exchanged atoms' moments: Ti +0.5 μB, against +0.4 on its own site. Each is counted in a sphere whose size follows the atom's shortest bond, so part of a change can come from that. It has a net moment of 1.94 μB.", "A learned potential (PET-OMat) gave DFT its first guesses, and found no other low minimum by pushing the atoms around this pair, leaving aside any in which it goes back. Also relaxed: Cu–Ti (2.80 Å), 0.13 eV higher; Cu–Sn (2.54 Å), 0.44 eV higher; Cu–Sn (2.71 Å), 0.97 eV higher; Sn–Ti (2.97 Å), 1.34 eV higher. Part of that comparison is only on the relaxation's coarser k-points. A further pair was relaxed only with that potential, which puts Sn–Ti (2.93 Å) higher, though it can misrank them.", "The remaining notes are on the crystal's structure and ground state.", "The magnetic order is undecided, since the lowest states are too close to rank with confidence. Only some starts reach its moments, and DFT often gives such a metal moments that the real one lacks, so this one's may not be real."]}, "run_times": {"this_property": ["The learned potential PET-OMat, relaxations of a supercell with an antisite pair (48 atoms, 6 defect positions): 30 s on 16 vCPUs (AMD EPYC).", "r²SCAN relaxation in a fixed cell (48 atoms, 3×3×3 k-mesh, spin-polarised, 4 steps): 19 min on 16 vCPUs (AMD EPYC).", "r²SCAN relaxation in a fixed cell, 3 runs (48 atoms, 3×3×3 k-mesh, spin-polarised): from 34 min (5 steps) to 95 min (6 steps) on 32 vCPUs, summing to 3.7 h.", "r²SCAN single point, 16 runs (spin-polarised): from 61 s (12 atoms, 768 k-points) to 12 min (48 atoms, 192 k-points) on 16 vCPUs, summing to 58 min.", "r²SCAN single point (12 atoms, 108 k-points, spin-polarised): 63 s on 4 vCPUs (Intel Xeon).", "r²SCAN relaxation in a fixed cell, 4 runs (48 atoms, 3×3×3 k-mesh, spin-polarised): from 2.2 min (4 steps) to 6.2 min (6 steps) on 16 vCPUs (Intel Xeon), summing to 14 min.", "r²SCAN relaxation in a fixed cell, with its SCF unconverged, 3 runs (48 atoms, 3×3×3 k-mesh, spin-polarised): from 45 min to 83 min (4 steps) on 16 vCPUs, summing to 2.9 h.", "Together these used 188 vCPU-hours.", "Its runs, timed or not, include those on the perfect crystal."]}}